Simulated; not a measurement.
{"formula": "Bi2TeSe2", "space_group": "R-3m", "property": "spin–orbit splittings at the band edges", "method": {"name": "r²SCAN with spin–orbit coupling", "program": "dft", "known_error": "In our tests on 11 semiconductors with no atom heavier than tellurium, r²SCAN's split-off energies were typically 5% under the measured ones (in Carrier and Wei, arXiv:cond-mat/0403409), while its gaps are usually too narrow, and its spin splittings have had only one test against measurement (Sakano et al., arXiv:1205.3005)."}, "notes": ["The bands, and so the gap, were made self-consistent with spin–orbit coupling, with no atom moved.", "The crystal has an inversion, which with time reversal keeps every level twofold, so no band's spins are split.", "The remaining notes are on the crystal's structure and ground state.", "The ground state's two gaps alone don't show whether spin–orbit coupling has inverted the bands.", "Without spin–orbit coupling, the gap in r²SCAN+rVV10 of a compound of Pb, Bi or Po can be far wider than the real one, as it is in PbTe and Bi₂Te₃.", "With spin–orbit coupling a gap in r²SCAN+rVV10 is usually too narrow, unless the bands are inverted, so it needn't be nearer the real one than the gap without."], "caution": "Some of these results are doubtful; see the notes after them.", "values": {"r²SCAN_gap_without_the_coupling_eV": 1.01, "r²SCAN_gap_with_the_coupling_eV": 0.08, "valence_top_at": "Γ", "conduction_bottom_at": "Γ", "valence_spin_splitting_meV": 0, "valence_spin_splitting_coefficient_α_eV_Å": 0, "conduction_spin_splitting_meV": 0, "conduction_spin_splitting_coefficient_α_eV_Å": 0}, "measured": ["Measured on Bi2TeSe2 (alloy, R-3m): band gap 0.25 eV (ARPES at 10-80 K)."], "structure": {"cell": {"a": 4.235, "c": 29.878}, "sites": [["Bi", "6c", 0, 0, 0.4043], ["Te", "3a", 0, 0, 0], ["Se", "6c", 0, 0, 0.2122]], "relaxed_in": "r²SCAN+rVV10", "starting_structure": "a calculated one from the Materials Project"}, "ground_state": {"method": "r²SCAN+rVV10", "program": "dft", "energy_above_hull_meV_per_atom": 41, "magnetic_order": "none"}, "notes_on_the_results": {"notes": ["In so narrow a gap the coupling may have inverted the bands, which this calculation doesn't check.", "Without the coupling, the conduction edge at Γ has three levels within 562 meV. With it, the second pair of levels there lies 1.36 eV higher than the first, and the third 1.70 eV higher. The closest fit to one threefold level has a split-off energy of 1.45 eV. That doesn't count as a value, since levels so far apart may be unrelated, and fit by chance.", "Without the coupling, the valence edge isn't a threefold level that lies clear of the other bands, so it gets no split-off energy.", "The remaining notes are on the crystal's structure and ground state.", "Another structure of this formula, one from the Materials Project in space group R3m, lies 40 meV per atom below the crystal."]}, "run_times": {"this_property": ["r²SCAN single point, 2 runs (5 atoms): 2 s (81 k-points) and 8 s (338 k-points) on 4 vCPUs (AMD EPYC).", "r²SCAN single point with band energies, 3 runs (5 atoms, 81 k-points): from 4 s (bands at 43 k-points) to 10 s (bands at 59 k-points) on 4 vCPUs, summing to 21 s.", "r²SCAN+SOC single point with band energies (5 atoms, 81 k-points, with a search for the band edges): 52 s on 16 vCPUs (AMD EPYC).", "Together these used 16 vCPU-minutes."]}}